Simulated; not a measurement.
{"formula": "BiB3O6", "space_group": "Pca2_1", "property": "point defect", "of": {"defect": "Sn on Bi's site"}, "method": {"name": "r²SCAN supercell at one k-point, searched from several starting structures in PBEsol, relaxed in VASP, given its energies by single points in our DFT code, corrected for its size, and set against HSE06's band edges", "program": "VASP 6.6.1 for the supercells' structures, with our DFT code for their energies, our DFT code for the band edges and the permittivity, and pydefect 0.10.1 for the correction", "known_error": "Twenty donors' levels were 0.15 eV from measured ones on average, but the seven deeper than 0.1 eV were 0.4 off and the worst 1.4; formation energies were 0.5 eV off for Schottky and Frenkel pairs, nearly all in halides, and a like calculation of neutral oxygen vacancies was 0.8 eV off. All those tests but the oxygen vacancies' had VASP's energies for the supercells, and not our DFT code's. The cells weren't relaxed again in our DFT code, which would usually change the energies only slightly. A capture's relaxation and emission peak are more sensitive to that."}, "notes": ["Charges from +1 to −1 were calculated, in a supercell of 160 atoms whose images lie 8.9 Å apart. There, at one mean-value k-point, away from Γ, VASP relaxed nine defect structures with PBEsol, and then, with r²SCAN, the best at each charge that the defect held. A relaxation stops, often at its first step in the second functional, once it is predicted to gain under 4 meV more in the first or 8 meV in the second, and that gain is counted. One that runs out of steps may have up to 50 meV left. The size correction (after Kumagai and Oba) uses a static permittivity of 16 to 27 by axis.", "Only the nearest neighbours are listed, so longer bonds may be left out. In such a compound of Bi, HSE06's gap may be too wide as well as too narrow, and the levels' depths err with it. The edges' error also passes into the formation energies of charged states, and of those with a shallow or localised carrier.", "The remaining notes are on the crystal's structure and ground state.", "With spin–orbit coupling a gap in r²SCAN is usually too narrow, so it needn't be nearer the real one than the gap without."], "values": {"host_band_gap_eV": 5.37, "stable_charges": [1, 0, -1], "transition_levels": [{"charges": "+1/0", "above_valence_band_eV": 1.95, "below_conduction_band_eV": 3.42}, {"charges": "0/-1", "above_valence_band_eV": 2.25, "below_conduction_band_eV": 3.12}], "formation_energy_with_fermi_level_at_valence_band_top_eV": {"+1": -0.7, "0": 1.25, "-1": 3.5}, "formation_energy_with_fermi_level_in_mid_gap_eV": 0.82, "growth_for_these_energies": {"favours_the_defect": "most", "chemical_potentials_from_elements_at_0_K_eV": {"Sn": -0.32, "Bi": -0.03}, "in_equilibrium_with": ["solid B₂O₃ from the Materials Project", "solid SnO₂ from the Materials Project", "solid SnB₄O₇ from the Materials Project"]}, "unpaired_electrons": {"+1": 0, "0": 1, "-1": 0}, "capture_of_a_carrier": {"charge_before": 0, "captures": "electron", "zero_phonon_line_eV": 3.12, "relaxation_energy_eV": 1.24, "mean_phonon_energy_meV": 78, "huang_rhys_factor": null, "classical_barrier_to_nonradiative_capture_eV": null, "emission_peak_if_radiative_eV": 1.88, "emission_width_at_300_K_eV": 0.77}}, "structure": {"cell": {"a": 18.464, "b": 4.461, "c": 4.288}, "sites": [["Bi", "4a", 0.1622, 0.1548, 0], ["B", "4a", 0.0016, 0.8245, 0.0808], ["B", "4a", 0.0723, 0.6717, 0.5529], ["B", "4a", 0.2128, 0.634, 0.5298], ["O", "4a", 0.0181, 0.8722, 0.7263], ["O", "4a", 0.0602, 0.3617, 0.628], ["O", "4a", 0.0679, 0.7365, 0.2231], ["O", "4a", 0.1458, 0.7572, 0.6621], ["O", "4a", 0.2116, 0.3093, 0.5374], ["O", "4a", 0.2244, 0.7466, 0.2114]], "relaxed_in": "r²SCAN", "starting_structure": "a calculated one from the Materials Project"}, "ground_state": {"method": "r²SCAN", "program": "our DFT code", "energy_above_hull_meV_per_atom": 0, "magnetic_order": "none"}, "notes_on_the_results": {"notes": ["Aligned by the mean electrostatic potential, HSE06's valence-band top lies 0.68 eV below r²SCAN's, and its conduction-band bottom 0.25 eV above r²SCAN's, whose gap is 4.45 eV with the supercell's settings. These values leave out spin–orbit coupling, which narrows the ground state's gap by 1.05 eV. Unless it is said below, a deep level stays put while those edges move, so its depth changes by that edge's shift.", "The formation energies and levels are from single points in our DFT code with r²SCAN, at the same k-point, on the structures that VASP relaxed: the perfect cell's and the defect's at charges of +1, 0 and −1. The elements' energies are our DFT code's too, as the chemical potentials are. The structures, the spins, the orbitals that decide which states count and the relaxation that follows a capture are VASP's. So are r²SCAN's own gap and band edges above, and the energy by which the perfect crystal traps a carrier, which therefore compares only roughly with the energies here.", "At a charge of −1, it has 7 O at 2.32 to 2.74 Å, where Bi had 7 O at 2.29 to 2.73 Å. At a charge of 0, with one unpaired electron and 47% of the atoms' spin on one Sn, it has 7 O at 2.18 to 2.79 Å, where Bi had 7 O at 2.29 to 2.73 Å. At a charge of +1, it has 6 O at 2.07 to 2.66 Å, where Bi had 7 O at 2.29 to 2.73 Å (of which 1 O is now 2.97 Å away), and lies 0.4 Å off the site.", "At a charge of 0 the defect can capture an electron from the conduction-band bottom, which frees 3.12 eV. The atoms then move, by 4.4 amu^½ Å in mass-weighted distance, and give 1.24 eV to phonons, so the emission peaks at 1.88 eV. Of that relaxation, 0.27 eV is the correction for the cell's size, mostly for the ions' polarisation beyond it. The motion and its forces are only those within the cell. By the forces that set off that motion, the phonons' mean energy is 78 meV. That makes the band 0.73 eV wide at half its height in the cold, and 0.77 eV at 300 K. The classical barrier to capture and the Huang–Rhys factor are too sensitive to the small forces that were left on the initial structure to be given. Any error in HSE06's gap passes into these energies. Stiff modes rule the phonons' mean energy, and far softer ones the atoms' motion, so a Huang–Rhys factor made from that energy couldn't be trusted. The electron is taken from its band's edge, though by this method it first traps itself in this crystal, by 0.61 eV, which would lower the zero-phonon line by as much. In our tests in GaN, this method's emission peaks were 0.15 to 0.9 eV too low.", "O₂ is taken as no richer than at 1000 K and 1 bar, and all else is at 0 K. With the Fermi level less than 0.70 eV above the valence-band top, or less than 1.87 eV below the conduction-band bottom, its energy is below zero, so it would form until it had pushed the Fermi level back.", "The remaining notes are on the crystal's structure and ground state.", "Without spin–orbit coupling, a wide gap in r²SCAN of an oxide of Bi is typically within about 10% of the measured edge of absorption."]}, "run_times": {"this_property": ["Our DFT code, r²SCAN single point, 5 runs: from 19 s (40 atoms, 30 k-points) to 3.2 min (160 atoms, 1 k-point, spin-polarised) on 4 vCPUs, summing to 10 min.", "Our DFT code, HSE06 single point with band energies (40 atoms, 18 k-points, bands at 5 k-points): 3.0 min on 16 vCPUs (AMD EPYC).", "Our DFT code, r²SCAN single point with band energies (40 atoms, 50 k-points, bands at 4 k-points): 15 s on 16 vCPUs (AMD EPYC).", "Our DFT code, r²SCAN DFPT Γ-point phonons, permittivity and Born charges with their ground state (40 atoms, 30 k-points, further k-points of its own for the field's response): 2.3 min on 16 vCPUs (AMD EPYC).", "pydefect, finite-size charge corrections, 10 runs: 2 to 4 s each on 4 vCPUs (AMD EPYC), summing to 32 s.", "Its runs, timed or not, include those on the perfect crystal, and any on an element, but not those behind its hull of competing phases."]}}